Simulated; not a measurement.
{"material": "amorphous Ge₄₄Sb₂₅Te₁₈Se₁₃", "family": "selector and phase-change alloys", "design": {"base": "Ge", "second": "Te", "second_percent": 18, "third": "Se", "third_percent": 13, "fourth": "Sb", "fourth_percent": 25}, "nominal_atomic_percent": {"Ge": 44.0, "Sb": 25.0, "Se": 13.0, "Te": 18.0}, "method": "One cell of this glass, which learned potentials quenched from the melt and DFT then relaxed. One cell's values scatter about the glass's. The melts were cooled under a load, which was chosen to bring six trial glasses near their measured densities. So fast a quench leaves more disorder than a real glass has, and the composition may really crystallise or unmix. VASP then calculated the cells in r²SCAN+rVV10 at one k-point, without spin. A cell counts as relaxed if no force is over 0.15 eV/Å. A learned potential proposes how the ions follow a strain or a field, and directions in which it slides are pinned. That can leave one cell's modulus a fifth too high. The moduli are Voigt's averages, an upper bound. Neighbours are counted within 0.4 Å of the sum of their covalent radii but not across four-membered rings, and their means are over the atoms. The mean bond length averages each kind of bond's median. The formation energy is from the elements' crystals and molecules, whose runs had their own cutoff and k-meshes, with no correction. The electrons' responses are plain r²SCAN's. The spectrum is of independent electrons on a finer mesh, with the empty bands raised by HSE06's shift. Tauc's line is fitted where α is 100,000 to 400,000 per cm. The index is at 1550 nm, from that spectrum alone. The index leaves out the defects' absorption, below the Tauc gap or under 0.25 eV in r²SCAN. A nearly gapless cell's index can be a fifth from the others'.", "check_against_measurements": {"summary": "Against measurements on chalcogenide films and glasses, this method's mean error, and its root-mean-square error in a change, were: density 3% low and 4% (32 cases, and 1 with no value); Young's modulus 14% low and 20% (32 cases); index 7% high and 11% (18 cases); dielectric constant κ 4% high and 24% (8 cases, and 2 with no value); Tauc gap 22% low and 29% (27 cases). Over amorphous materials of all sorts, they were 1% high and 2% for 50 bond lengths, and 1% high and 13% for 53 coordination numbers. Between like materials the Tauc gap did no better than predicting no change. There were too few cases to judge dielectric constant κ. No formation energy or thermal conductivity was compared.", "properties": {"density": {"bar": "met", "least_change_taken_as_resolved": "10%"}, "Young's modulus": {"bar": "missed, with an error in a change of 20%, against a bar of 13% and 44% for predicting no change", "least_change_taken_as_resolved": "22%"}, "refractive index": {"bar": "missed, with an error in a change of 11%, against a bar of 3.5% and 22% for predicting no change", "least_change_taken_as_resolved": "13%"}, "mean bond length": {"bar": "missed, with an error in a change of 2.7% among films, against a bar of 2% and 22% for predicting no change", "least_change_taken_as_resolved": "4%"}, "mean coordination number": {"bar": "missed, with an error in a change of 13% (15% among films), against a bar of 10% and 69% for predicting no change", "least_change_taken_as_resolved": "17%"}}, "failed": {"Tauc gap, between like materials": "an error in a change of 29%, against a bar of 9% and 24% for predicting no change"}}, "atoms_in_the_cell": {"Ge": 45, "Sb": 26, "Se": 13, "Te": 18}, "density_g_per_cm3": 5.522, "youngs_modulus_gpa": 36.818, "mean_coordination": 3.176, "mean_bond_length_angstrom": 2.65, "formation_energy_ev_per_atom": 0.06, "bulk_modulus_gpa": 25.745, "shear_modulus_gpa": 14.591, "failures": [], "structure_from_the_learned_potential": {"cubic_cell_side_angstrom": 14.261, "positions_angstrom": {"Ge": [[7.986, 11.776, 13.759], [8.816, 0.043, 1.545], [8.478, 13.762, 8.177], [4.043, 3.595, 8.729], [10.816, 4.628, 7.17], [1.706, 0.207, 12.83], [13.527, 7.162, 0.087], [3.615, 4.563, 10.971], [5.275, 0.318, 0.276], [8.165, 11.728, 4.835], [14.124, 3.429, 13.001], [10.734, 4.98, 13.701], [11.303, 5.566, 11.286], [2.816, 2.962, 6.699], [12.966, 4.8, 0.403], [7.188, 3.086, 6.717], [13.065, 4.067, 2.742], [5.433, 0.611, 4.531], [5.588, 8.093, 0.358], [3.832, 11.411, 12.191], [3.785, 7.523, 3.842], [5.94, 10.77, 4.247], [3.583, 4.648, 0.709], [3.339, 3.059, 2.73], [14.254, 1.012, 4.897], [0.601, 11.832, 6.233], [6.144, 10.306, 8.233], [13.901, 11.909, 2.124], [5.823, 5.973, 3.979], [9.406, 7.085, 14.091], [11.852, 6.075, 3.659], [0.921, 3.113, 3.693], [8.522, 12.496, 10.412], [11.451, 11.576, 9.065], [6.965, 12.237, 6.953], [12.297, 8.035, 2.097], [12.482, 1.693, 12.171], [8.243, 7.009, 3.825], [1.333, 8.366, 0.93], [8.851, 1.325, 6.358], [10.577, 9.769, 2.361], [2.241, 9.544, 12.102], [10.915, 2.561, 5.757], [11.853, 3.998, 9.375], [9.423, 2.889, 13.621]], "Sb": [[3.483, 10.969, 8.314], [2.785, 8.813, 5.926], [2.208, 6.492, 7.433], [8.267, 8.663, 1.679], [2.943, 0.985, 10.61], [8.406, 2.494, 11.181], [11.993, 6.824, 6.202], [0.182, 3.489, 9.017], [8.293, 5.379, 7.566], [12.694, 7.887, 11.849], [0.994, 5.15, 11.256], [14.174, 9.237, 5.816], [2.348, 8.575, 9.643], [4.976, 3.349, 4.984], [4.586, 12.603, 5.727], [0.402, 0.438, 9.398], [10.916, 1.586, 9.99], [8.067, 0.048, 4.149], [8.078, 9.726, 10.195], [14.11, 11.65, 8.877], [4.969, 5.833, 7.642], [9.336, 8.127, 6.05], [0.697, 4.461, 6.042], [10.546, 10.514, 4.903], [4.603, 12.928, 10.177], [8.717, 5.335, 10.551]], "Se": [[7.509, 13.684, 12.219], [11.144, 1.257, 14.101], [14.13, 8.986, 8.668], [5.773, 5.541, 1.593], [10.597, 12.982, 7.347], [12.853, 1.625, 6.785], [4.003, 0.637, 2.522], [10.401, 9.443, 8.832], [10.788, 12.474, 11.169], [9.652, 5.174, 3.178], [13.724, 13.838, 12.082], [14.077, 9.511, 2.999], [6.66, 12.773, 1.381]], "Te": [[11.434, 11.84, 1.065], [13.013, 12.914, 4.596], [6.044, 10.142, 12.675], [4.883, 3.238, 12.784], [4.255, 9.691, 2.339], [1.215, 1.947, 0.411], [7.282, 6.237, 12.867], [10.334, 9.101, 12.727], [3.02, 12.703, 0.039], [5.949, 1.855, 8.673], [0.132, 10.402, 13.249], [3.18, 7.365, 13.323], [1.811, 6.191, 2.811], [1.985, 0.411, 6.707], [11.419, 2.062, 3.198], [6.143, 8.779, 6.068], [7.586, 2.414, 1.164], [4.966, 6.826, 10.318]]}}, "structure_relaxed_by_dft": {"cubic_cell_side_angstrom": 14.316, "positions_angstrom": {"Ge": [[8.048, 11.839, 13.848], [8.792, 0.015, 1.565], [8.616, 13.745, 8.251], [4.054, 3.549, 8.733], [10.859, 4.694, 7.222], [1.753, 0.276, 12.87], [13.581, 7.225, 0.103], [3.555, 4.506, 10.992], [5.361, 0.385, 0.241], [8.136, 11.729, 4.872], [14.095, 3.523, 13.066], [10.715, 4.992, 13.796], [11.355, 5.617, 11.399], [2.86, 2.995, 6.643], [12.943, 4.868, 0.458], [7.232, 3.09, 6.776], [13.044, 4.122, 2.798], [5.495, 0.578, 4.537], [5.588, 8.094, 0.33], [3.905, 11.42, 12.241], [3.79, 7.619, 3.809], [5.869, 10.805, 4.334], [3.559, 4.651, 0.695], [3.35, 3.034, 2.714], [0.059, 1.099, 4.945], [0.688, 11.862, 6.183], [6.274, 10.232, 8.298], [13.94, 12.027, 2.039], [5.831, 6.055, 4.006], [9.366, 7.087, 14.221], [11.927, 6.212, 3.714], [0.917, 3.153, 3.597], [8.647, 12.421, 10.455], [11.625, 11.584, 9.128], [6.98, 12.249, 7.03], [12.361, 8.138, 2.11], [12.48, 1.742, 12.268], [8.255, 7.099, 3.829], [1.429, 8.337, 0.928], [8.903, 1.309, 6.441], [10.602, 9.835, 2.4], [2.22, 9.615, 12.113], [10.984, 2.568, 5.883], [11.897, 4.075, 9.446], [9.404, 2.89, 13.682]], "Sb": [[3.609, 10.928, 8.44], [2.659, 8.952, 5.821], [2.171, 6.565, 7.291], [8.258, 8.765, 1.714], [2.894, 0.893, 10.534], [8.443, 2.549, 11.186], [12.023, 6.956, 6.285], [0.155, 3.459, 9.045], [8.277, 5.361, 7.669], [12.74, 7.971, 11.924], [0.941, 5.177, 11.261], [14.055, 9.349, 5.718], [2.35, 8.545, 9.678], [5.038, 3.307, 4.927], [4.576, 12.696, 5.815], [0.247, 0.38, 9.494], [10.966, 1.635, 10.032], [8.126, 14.304, 4.205], [8.281, 9.627, 10.288], [14.288, 11.625, 8.869], [4.983, 5.839, 7.649], [9.324, 8.178, 6.087], [0.717, 4.455, 5.988], [10.545, 10.542, 4.975], [4.645, 12.952, 10.219], [8.762, 5.413, 10.642]], "Se": [[7.576, 13.673, 12.193], [11.112, 1.229, 14.175], [14.203, 8.899, 8.673], [5.747, 5.557, 1.605], [10.768, 13.004, 7.416], [12.944, 1.574, 6.844], [4.073, 0.637, 2.487], [10.568, 9.453, 8.878], [10.921, 12.484, 11.218], [9.726, 5.32, 3.178], [13.791, 13.962, 12.123], [14.169, 9.669, 2.97], [6.634, 12.818, 1.374]], "Te": [[11.411, 11.971, 1.139], [13.185, 13.056, 4.591], [6.126, 10.136, 12.747], [4.81, 3.145, 12.811], [4.303, 9.809, 2.27], [1.147, 2.011, 0.388], [7.275, 6.003, 13.022], [10.344, 9.141, 12.878], [3.046, 12.794, 14.307], [5.947, 1.754, 8.627], [0.114, 10.533, 13.207], [3.184, 7.379, 13.308], [1.849, 6.226, 2.705], [2.063, 0.472, 6.687], [11.368, 2.134, 3.305], [6.012, 8.738, 6.092], [7.586, 2.416, 1.198], [5.003, 6.687, 10.342]]}}, "run_times": ["melt and quench on a learned NEP in LAMMPS, and an anneal on PET-MAD-S 1.6, 6 runs (98 to 102 atoms): 977 to 1,132 s each on 4 vCPUs (AMD EPYC).", "r²SCAN+rVV10 relaxation in VASP, 6 runs (98 to 102 atoms): 616 to 1,144 s each on 16 vCPUs (AMD EPYC).", "r²SCAN response to a field in VASP, 3 runs (98 to 102 atoms): 2,764 to 6,474 s each on 16 vCPUs (AMD EPYC).", "r²SCAN+rVV10 force constants in VASP, 3 runs (98 to 102 atoms): 545 to 616 s each on 16 vCPUs (AMD EPYC).", "r²SCAN+rVV10 elastic constants in VASP, 6 runs (98 to 102 atoms): 900 to 1,758 s each on 16 vCPUs (AMD EPYC).", "HSE06 levels in VASP, 4 runs (98 to 102 atoms): 152 to 302 s each on 16 vCPUs (AMD EPYC, Intel Xeon).", "r²SCAN optical spectrum in VASP, 4 runs (98 to 102 atoms): 581 to 831 s each on 16 vCPUs (AMD EPYC, Intel Xeon).", "r²SCAN response to a field in VASP, with no result: 105 s on 16 vCPUs (AMD EPYC)."]}